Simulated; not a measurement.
{"formula": "NaBa4CuO4(CO3)2", "space_group": "I-42m", "property": "Pockels effect", "method": {"name": "r²SCAN perturbation theory for χ⁽²⁾, the Raman tensors, the Born charges and the vibrations at Γ, in a clamped cell at 0 K and at low optical frequency", "program": "The DFT code, with our own scripts for combining those by Veithen, Gonze and Ghosez's formula", "known_error": "The error of these figures isn't known, since our tests against measurement counted no such run."}, "notes": ["Copper's filled 3d levels lie too high in r²SCAN, which often makes the gap far too narrow, so the electrons' response may be several times too large.", "The remaining notes are on the crystal's structure and ground state.", "In our tests on oxides and fluorides of Cu or Ag that is beyond divalent, the gap in r²SCAN was typically 45 to 65% narrower than HSE06's, which may itself be too wide."], "caution": "Some of these results are doubtful; see the notes after them.", "structure": {"cell": {"a": 5.826, "c": 15.427}, "sites": [["Na", "2a", 0, 0, 0], ["Ba", "8h", 0, 0.5, 0.1173], ["Cu", "2b", 0, 0, 0.5], ["C", "4e", 0, 0, 0.2322], ["O", "4e", 0, 0, 0.148], ["O", "8i", 0.1367, 0.1367, 0.2722], ["O", "8i", 0.2229, 0.2229, 0.5024]], "relaxed_in": "r²SCAN", "starting_structure": "a calculated one from the Materials Project"}, "values": {"largest_r_pm_per_V": null, "largest_n3r_pm_per_V": null, "largest_n3r_over_the_permittivity_along_the_field_pm_per_V": null}, "ground_state": {"method": "r²SCAN", "program": "dft", "energy_above_hull_meV_per_atom": 0, "magnetic_order": "none"}, "notes_on_the_results": {"notes": ["This run failed a check, so its figures are only in these notes, as calculated, and aren't given as values. The polar vibrations' springs are so weak, above all that of the one at 41 cm⁻¹, that an error of 0.06 eV/Å² in the force constants could change the result by more than a quarter. That vibration's kinetic energy is 82% O and 14% Ba.", "The electrons' response keeps r²SCAN's own gap, which is about 1.5 eV on its k-mesh, though a mesh can miss the band edges. The cell is clamped, as above its acoustic resonances, so the part that a piezoelectric strain adds is left out.", "r in pm/V, with its electrons' and its ions' parts in brackets, and x, y and z along a, b and c: r₄₁ = −5.30 (−0.79, −4.51), r₆₃ = −1.39 (−0.73, −0.65), and symmetry gives the rest.", "The largest coefficient for any polarisation of the light and direction of the field is 5.34 pm/V, for light polarised at θ = 45° from z and φ = 45° from x, and a field at θ = 82° from z and φ = 45° from x. The clamped permittivity along that field is 13.1.", "Of that coefficient, taken as positive, the electrons give +0.83 pm/V and the ions +4.51. The ions' largest part comes from the vibration at 41 cm⁻¹ (+4.50 pm/V, with its kinetic energy 82% on O and 14% on Ba). With the force constants stiffer by an assumed error of 0.06 eV/Å², the largest r would be about 3.76 pm/V. With them as much softer, it could change far more.", "The electrons' refractive index n at low frequency is 1.893 for light polarised across c and 1.825 along it. A field E changes the refractive index n by −n³rE/2.", "The product n³r reaches 34.4 pm/V, for about the same light and field as r.", "The ratio of n³r to the clamped permittivity along the field reaches 2.63 pm/V, for about the same light and field as r."]}, "run_times": {"this_property": ["r²SCAN DFPT Raman tensors and χ⁽²⁾ with their ground state (18 atoms, 4×4×4 k-mesh, further k-points of its own for the field's response): 85 s on 16 vCPUs (Intel Xeon).", "r²SCAN DFPT Γ-point phonons, permittivity and Born charges with their ground state (18 atoms, 75 k-points, further k-points of its own for the field's response): 71 s on 16 vCPUs (Intel Xeon).", "Together these used 42 vCPU-minutes."]}}